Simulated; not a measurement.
{"formula": "TmNiGa4", "space_group": "Cmcm", "property": "Seebeck coefficient against doping and temperature", "of": {"carriers": "holes"}, "method": {"name": "Boltzmann equation at a constant relaxation time, on HSE06's bands without spin–orbit coupling, as our own script fitted them to its levels and r²SCAN's", "program": "Our DFT code and BoltzTraP2 26.3.1", "known_error": "In our tests on five undoped semimetals at 300 K, it had the wrong sign in two, and missed the measured coefficients by 8 to 79 μV/K, while it gave another, Fe₂VAl, a false gap of about 1 eV. In later tests with our DFT code on ScAs and WSi₂, whose bands overlap by over 1 eV, it had the right signs, and missed their small coefficients by up to 7 μV/K. Our only test on a doped crystal whose bands overlap by over 0.1 eV in r²SCAN was Cu₃SbSe₄, which is really a semiconductor, and there it missed measured coefficients by up to 370 μV/K. Those tests were with spin–orbit coupling."}, "notes": ["Each mass is that of one parabolic band with as many holes and the same conductivity or Seebeck coefficient. Those are of the holes alone, and count the undoped crystal's own among them.", "The values without an axis are for grains of all orientations side by side.", "While one sign of carrier conducts, the coefficient depends on how the relaxation time changes with energy, and not on its length. The second set of values has scattering in proportion to the density of states, which in doped crystals missed measurements by more, nearly always falling short, and sometimes had the wrong sign. Among undoped semimetals it had the measured sign in CoSi, NbP, NbAs, TaAs and ScAs, but on r²SCAN's bands not in Fe₂VAl.", "Doping only moves the Fermi level in the static crystal's bands, which is crude at 10²¹ per cm³. Phonon drag and polarons are left out, and whether the crystal can be so doped or so heated isn't calculated.", "The remaining notes are on the crystal's structure and ground state.", "Tm is calculated as trivalent, with its 4f electrons held in the core, so their moment and levels are left out. Its PAW file is pslibrary's, regenerated with an added f projector that was set by agreement with VASP."], "caution": "Some of these results are doubtful; see the notes after them.", "structure": {"cell": {"a": 4.026, "b": 14.965, "c": 6.541}, "sites": [["Tm", "4c", 0, 0.3788, 0.25], ["Ni", "4c", 0, 0.7248, 0.25], ["Ga", "4a", 0, 0, 0], ["Ga", "4c", 0, 0.5695, 0.25], ["Ga", "8f", 0, 0.1848, 0.0516]], "relaxed_in": "r²SCAN", "starting_structure": "a calculated one from the Materials Project"}, "values": {"seebeck_coefficient_microvolt_per_K": null}, "ground_state": {"method": "r²SCAN", "program": "our DFT code", "energy_above_hull_meV_per_atom": 0, "magnetic_order_without_4f_moments": "none"}, "notes_on_the_results": {"notes": ["The fit to HSE06's levels misses by more than our check allows. The interpolation misses further points by about 36 meV and puts a band edge 73 meV beyond every calculated level, which is more than our check allows. So the figures are only a guide, and aren't counted as this crystal's values.", "The bands are r²SCAN's, corrected by a fit to HSE06's own levels at 69 k-points. Near the edges the fit misses a point that is left out of it by about 176 meV, on average.", "The bands have an overlap of 2.87 eV, against an overlap of 2.39 eV in r²SCAN. A narrow gap or an overlap can change much with the method, and these results with it. The 4f electrons of Tm are held in the core. That leaves out their moments, which would scatter the carriers, and their levels, which may lie in the gap and trap them.", "Within 0.3 eV of their top, the valence bands have maxima at a point near k = (0.03, 0.22, 0.03) (4 valleys), at Γ (one valley, 0.24 eV lower) and at a point near k = (0, 0, 0.3) (2 valleys, 0.29 eV lower). Here k is in the reciprocal axes of the conventional cell. Valleys with a barrier of under 15 meV between them count as one.", "These bands leave out spin–orbit coupling, which our DFT code can't give with the PAW files that we made to hold 4f in the core. It would change the coefficient wherever it splits or moves a band's edge. In VASP's r²SCAN, the bands have an overlap of 2.42 eV with it, and an overlap of 2.34 eV without.", "BoltzTraP2 interpolated the bands from 768 k-points that symmetry leaves distinct, and misses further points in and around the overlap by about 36 meV.", "If the real crystal has a gap, even HSE06 may leave it too narrow or closed, since the structure was relaxed without one, which can move the bonds that set it.", "The undoped crystal's own electrons and holes change the coefficient by 10 μV/K or more up to 10²¹ per cm³ at 300 K, up to 10²¹ at 600 K and up to 10²¹ at 900 K, and the second set's often at heavier doping and lower temperature too. Those values hang on the overlap, and on giving electrons and holes the same relaxation time.", "The undoped values hang on the overlap, and the coefficient above all on the assumption that electrons and holes have the same relaxation time.", "The highest power factor is sought among the dopings of 10¹⁷ to 10²¹ per cm³ that give the coefficient the carriers' own sign, and leave the Fermi level within 0.5 eV of the overlap. At 600 and 900 K it is still rising at one of those limits. At 300, 600 and 900 K its coefficient is under 100 μV/K in size, so the carriers' own conduction of heat would leave a poor thermoelectric."]}, "run_times": {"this_property": ["Our DFT code, r²SCAN single point with band energies, 9 runs (12 atoms, 320 k-points): from 11 s (bands at 42 k-points) to 28 s (bands at 124 k-points) on 16 vCPUs (Intel Xeon), summing to 2.7 min.", "Our DFT code, r²SCAN single point with band energies (12 atoms, 320 k-points, bands at 12 k-points): 28 s on 4 vCPUs (Intel Xeon).", "Gaussian-process model of a hybrid's correction to the bands, 5 runs: 1 to 2 s each on 4 vCPUs (AMD EPYC), summing to 6 s.", "Our DFT code, HSE06 single point with band energies, 4 runs (12 atoms, 36 k-points, light settings): from 2.2 min (bands at 13 k-points) to 4.1 min (bands at 18 k-points) on 16 vCPUs (Intel Xeon), summing to 13 min.", "BoltzTraP2, band interpolation and Boltzmann transport (12 atoms, 20 bands, 768 irreducible k-points): 28 s on 4 vCPUs (AMD EPYC).", "BoltzTraP2, band interpolation and search for valleys (12 atoms, 20 bands, 768 irreducible k-points): 20 s on 4 vCPUs (AMD EPYC).", "Together these used 4.2 vCPU-hours."]}}